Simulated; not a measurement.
{"formula": "PbSn3Te4", "space_group": "Pm-3m", "property": "band gap", "method": {"name": "HSE06, without phonons or spin–orbit coupling, but for the values that name the coupling", "program": "dft"}, "notes": ["The change that spin–orbit coupling makes to the gap is from HSE06 made self-consistent with it.", "In our tests on 16 gaps under 4 eV, HSE06 with the coupling was 0.2 eV narrower than measured on average, and it can be 1 eV narrower in an ionic crystal."], "caution": "Some of these results are doubtful; see the notes after them.", "structure": {"cell": {"a": 6.375}, "sites": [["Pb", "1a", 0, 0, 0], ["Sn", "3c", 0, 0.5, 0.5], ["Te", "1b", 0.5, 0.5, 0.5], ["Te", "3d", 0.5, 0, 0]], "relaxed_in": "r²SCAN+rVV10", "starting_structure": "an ordered model of a disordered alloy, made by putting other elements into a structure from the Materials Project or the Crystallography Open Database and relaxing it with the learned potential PET-OMat"}, "values": {"band_gap_eV": 0.21, "gap_type": "direct", "valence_top_at": "R", "conduction_bottom_at": "R", "least_direct_gap_eV": 0.21, "band_gap_with_spin_orbit_eV": 0.0}, "ground_state": {"method": "r²SCAN+rVV10", "program": "dft", "energy_above_hull_meV_per_atom": 5, "band_gap_eV": 0.08, "band_gap_with_spin_orbit_eV": 0.0, "magnetic_order": "none"}, "notes_on_the_results": {"notes": ["With the coupling, any gap is under 0.05 eV."], "on_the_method": {"known_error": "In our tests on 27 semiconductors to which it gave under 1 eV, HSE06 missed the measured gap by 0.2 eV on average."}}, "run_times": {"this_property": ["HSE06 single point with band energies, 4 runs (8 atoms, 54 k-points): from 14 s (bands at 1 k-point) to 25 s (bands at 2 k-points) on 16 vCPUs (AMD EPYC), summing to 72 s.", "HSE06+SOC single point (8 atoms, 54 k-points): 2.8 min on 16 vCPUs (AMD EPYC).", "Together these used 64 vCPU-minutes."]}}